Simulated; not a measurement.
{"formula": "Ba2Sr2Bi2Se", "space_group": "I4/mmm", "property": "refractive index and optical absorption", "method": {"name": "r²SCAN with spin–orbit coupling, by independent particles, with the shift that would give HSE06's gap without the coupling, and without excitons, local fields or phonons", "program": "dft", "known_error": "In our tests it missed 15 measured gaps of compounds of Tl, Pb or Bi by 0.4 eV on average, mostly too low, and eight refractive indices were 4% too high."}, "notes": ["Each transition is smeared by 0.1 eV, which limits how well an onset is placed.", "The remaining notes are on the crystal's structure and ground state.", "The ground state's two gaps alone don't show whether spin–orbit coupling has inverted the bands.", "Without spin–orbit coupling, the gap in r²SCAN+rVV10 of a compound of Pb, Bi or Po can be far wider than the real one, as it is in PbTe and Bi₂Te₃.", "With spin–orbit coupling a gap in r²SCAN+rVV10 is usually too narrow, unless the bands are inverted, so it needn't be nearer the real one than the gap without."], "values": {"refractive_index_at_long_wavelengths": 3.29, "electronic_permittivity": 10.8, "refractive_index_at_589_nm": 3.07, "refractive_index_at_589_nm_by_polarisation": {"across c": 2.95, "along c": 3.29}, "birefringence_at_long_wavelengths": 0.274, "birefringence_at_589_nm": 0.34, "abbe_number": null, "onset_of_direct_absorption_at_1_per_μm_eV": 0.62, "onset_above_band_gap_eV": 0.11, "onset_of_direct_absorption_at_10_per_μm_eV": 1.32, "direct_absorption_at_589_nm_per_μm": 28, "efficiency_of_an_ideal_solar_cell_0.5_μm_thick_by_direct_absorption_percent": 14.5}, "structure": {"cell": {"a": 5.645, "c": 18.354}, "sites": [["Ba", "4e", 0, 0, 0.178], ["Sr", "4c", 0, 0.5, 0], ["Bi", "4e", 0, 0, 0.3706], ["Se", "2a", 0, 0, 0]], "relaxed_in": "r²SCAN+rVV10", "starting_structure": "a calculated one from the Alexandria database"}, "ground_state": {"method": "r²SCAN+rVV10", "program": "dft", "energy_above_hull_meV_per_atom": 89, "magnetic_order": "none"}, "notes_on_the_results": {"notes": ["Every transition is moved down by 0.01 eV, which without the coupling would make the least direct gap 0.96 eV, as in HSE06. The coupling narrows r²SCAN's least direct gap by 0.45 eV, to 0.52 eV, which the shift makes 0.51 eV. The band gap is taken as 0.51 eV too, since the change in r²SCAN's would leave the one in HSE06 at 0.56 eV, above that direct gap.", "Some polarisation reaches 1 per μm at 0.59 eV, and at 0.69 eV all of them do, a spread of 0.10 eV. By axis, it is first reached at 0.59 eV across c and 0.69 eV along c.", "Up to 8 eV, the mean ε₂, smoothed by 0.1 eV, has a peak of 9.8 at 3.4 eV.", "Light of 589 nm lies above the direct gap, so the index there is the real part of a complex one, which we haven't tested and which can change fast with the wavelength. The mean index doesn't rise from 656 nm to 486, where it is 3.40 and 2.92, so it has no Abbe number.", "Sunlight (AM1.5G) offers 66.4 mA/cm² above the band gap of 0.51 eV, of which a film 500 nm thick on a mirror, with no reflection at its front, absorbs 62.7. With only the radiative loss of a perfect absorber with that gap, a film's efficiency would be 14.5%.", "Without the coupling, by the same functional and shift, absorption would reach 1 per μm at 1.01 eV, which is 0.06 eV above its band gap of 0.95 eV; at 589 nm the absorption would be 31 per μm and the index 3.51; a film's efficiency would be 29.1%."]}, "run_times": {"this_property": ["r²SCAN single point, 2 runs (7 atoms): 7 s (32 k-points) and 9 s (147 k-points) on 4 vCPUs (AMD EPYC).", "r²SCAN single point with band energies, 4 runs (7 atoms, 72 k-points): from 9 s (bands at 6 k-points) to 22 s (bands at 59 k-points) on 4 vCPUs (AMD EPYC), summing to 54 s.", "HSE06 single point with band energies (7 atoms, 75 k-points, bands at 3 k-points): 21 s on 16 vCPUs (AMD EPYC).", "r²SCAN+SOC single point with band energies (7 atoms, 75 k-points, with a search for the band edges over many further k-points): 13 s on 16 vCPUs (AMD EPYC).", "r²SCAN+SOC ground state and band symmetries (7 atoms, 6×6×6 k-mesh): 42 s on 16 vCPUs (AMD EPYC).", "r²SCAN+SOC single point with independent-particle optics (7 atoms, 243 k-points, 6,561-point k-mesh for the optics, 224 bands): 9.5 min on 16 vCPUs (AMD EPYC).", "r²SCAN single point with independent-particle optics (7 atoms, 243 k-points, 6,561-point k-mesh for the optics, 112 bands): 65 s on 16 vCPUs (AMD EPYC).", "r²SCAN single point with independent-particle optics (7 atoms, 147 k-points, 112 bands, k·p interpolation between the k-points): 53 s on 4 vCPUs (AMD EPYC).", "Together these used 3.3 vCPU-hours."]}}